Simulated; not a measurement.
{"title": "SnCl₂(g) + H* → SnHCl₂*, at a surface Ge atom next to Si on H-covered Si(001)-2×1", "sort": "insertion in a surface bond", "process": "epitaxy on Si from the vapour, or its doping, pretreatment or contamination", "equation": "SnCl₂(g) + H* → SnHCl₂*", "surface": "H-covered Si(001)-2×1: rows of dimers, eight to a cell. Each dangling bond bears H. The site is the two atoms of one dimer (Ge and Si), which each bear H. The step takes place at the first of those two atoms. In the equation, * marks a group on the surface.", "molecules": ["tin dichloride"], "series": [{"series": "insertion in a surface bond, as the reaction changes (crystal: Si; face: (001)-2×1; cover of the other sites: H; at a surface Ge atom next to Si)", "what_changes": "the reaction", "here": "SnCl₂(g) + H* → SnHCl₂*"}, {"series": "insertion in a surface bond, as the site's atoms change (reaction: SnCl₂(g) + H* → SnHCl₂*; crystal: Si; face: (001)-2×1; cover of the other sites: H)", "what_changes": "the site's atoms", "here": "at a surface Ge atom next to Si"}], "method": {"slab": "The slab has 7 atomic layers, and was built at the bulk's r²SCAN+rVV10 lattice constants. Its lowest two layers are held, as is the underside's ending of H. The top's reconstruction and cover were chosen, and weren't tested against others. For this record DFT relaxed all but the 64 held atoms of the slab's 160 (GeSi₁₁₁H₄₈), in a periodic cell of 15.37 by 15.37 Å at 90° (2.36 nm²) that is 25 Å high. Any DFT that went into making the slab beforehand, as for its lattice constants, was done in our DFT code, another plane-wave PAW code.", "dft": "Plane-wave PAW DFT in VASP 6.6.1, with a cutoff of 500 eV, the single k-point (0.25, 0.25), Gaussian smearing of 0.02 eV and a dipole correction. Each gas is one molecule in a box, at the same cutoff. The PAW datasets are VASP's Cl_h, Ge_d, H_GW, Si and Sn_d, whose projectors are applied in real space on slabs. Structures were converged on r²SCAN+rVV10's own forces, to 0.03 eV/Å unless a doubt says otherwise, by our optimiser, in which a learned potential only chooses the next point. Each energy is then a single point from a fresh start, with its total moment held at a whole number. Where a closed shell on a slab had orbitals that polarise easily, or a narrow gap, a start with opposed moments was tried too, and a triplet if that won, if the gap was narrow or, in r²SCAN+rVV10, if one atom had filled and empty levels close together. A molecule with a small gap was tried at other total moments. Other methods began from r²SCAN+rVV10's moments, and on a slab kept an open shell's total. The lowest state is given, and that search can miss a lower one. The values in HSE06-D3(BJ), rev-vdW-DF2 and RPBE are such single points on r²SCAN+rVV10's structures, and not those methods' own minima or saddles. RPBE has no dispersion term, so can put a state that dispersion binds, as it does a large adsorbed molecule, far too high. Short launches in RPBE start each run, seed its spins, and print the charges of r²SCAN+rVV10's orbitals, which they then hold still. Their energies and forces, of which VASP can warn, aren't used.", "search": "Paths were searched with the potential PET-MAD (PET-MAD-S 1.6, learned from r²SCAN without spin), with D3(BJ) added. From 1 choice of reacting atoms it relaxed 112 poses with the bonds half made, tried to climb from 21 of them to saddles, and drove the bonds from 10 other starts, and found 22 paths, repeats included. 3 of the lowest paths were then tried in DFT. The record gives one that runs downhill from the gas if there is one, and otherwise the lowest, preferring those without side reactions. Each saddle has a negative curvature in DFT, and was followed down on both sides. A lower path, or another reaction altogether, may exist. Any barrier between the gas and the path's start wasn't searched for in DFT.", "clusters": "A value “on a cluster” is the slab's in HSE06-D3(BJ), plus the named method's less HSE06-D3(BJ)'s on H10Cl2GeSi3Sn, which is cut from each structure around the reacting atoms, with H on its 8 cut bonds. A gas is its own cluster. Those runs are PySCF's, all-electron and scalar-relativistic (X2C), with density fitting and no counterpoise correction. The functionals are in x2c-TZVPPall with added diffuse functions, and the VV10 and rVV10 terms are evaluated on densities that were converged without them. CCSD(T) is on restricted Hartree–Fock orbitals in x2c-TZVPPall, with a frozen core, and without the empty natural orbitals that MP2 and HSE06 hardly fill. MP2 adds those orbitals and the step to x2c-QZVPPall with diffuse functions, without extrapolating. Whatever the cluster leaves out, such as most of a molecule's binding by dispersion, stays the hybrid's. As a test of the cut, the change from r²SCAN+rVV10 to HSE06-D3(BJ) in the barrier differs by 0.00 eV between cluster and slab, or 0% of that value. In six other cases, ωB97M-V's values on a cluster lay a mean 0.07 eV (6%) from its values on the whole slab in our DFT code, mostly binding more, and 0.19 eV (25%) for one adsorption.", "zero_point_terms": "They are harmonic, from the vibrations of 9 atoms at and around the reacting bonds, with all the others held. Each is for r²SCAN+rVV10's own states, and needn't suit a method whose value is between others. DFT's are from central differences of 0.03 Å, which soften the turning of an X–H, so that a free H₂'s or HF's reads up to about 200i cm⁻¹. "}, "known_errors": ["This sort of step hasn't been checked against measurements. Where 17 of our saddles' energies from the gas were set against experiments, mostly for small molecules on silicon and metals, r²SCAN+rVV10 was off by 0.38 eV on average (70% of their mean size), and too low in 16. On the same structures the error was 0.30 eV (55%) in rev-vdW-DF2, 0.28 eV (51%) in RPBE. These checks, and any counts of repeated searches, are from calculations in our DFT code, another code. On our DFT code's structures for 81 cases, VASP's barriers and energies differed from that code's by a mean 0.016 eV in r²SCAN+rVV10 (1.4% of their mean size), by 0.009 eV or less in HSE06-D3(BJ) and RPBE (under 1%), and by 0.031 eV in rev-vdW-DF2 (3%). In the 38 quickest of 64 cases that were repeated whole, r²SCAN+rVV10's values differed by a median 0.013 eV (1%). But three of those searches ended with another path or site, and had values up to fourfold, or 1.5 eV, apart.", "In 94 random steps of this kind, a second search with two to four times the tries found a path more than 0.1 eV lower, or one with no barrier, in 6, where barriers averaged 1.0 eV. Six slower ones hadn't ended, and neither search can find a mechanism that wasn't among its routes.", "In our DFT code, a finer k-mesh moved barriers and reaction energies by under 0.01 eV on average (under 1%), and by 0.17 eV at most.", "Energies are electronic ones, extrapolated to no smearing, with no zero-point, thermal or entropy terms and no spin–orbit coupling. They hold for this slab and coverage, and the slab's size wasn't varied for this case."], "reacting_bonds": {"site_and_mechanism": "the Sn atom enters the Ge–H bond", "bonds_to_form": ["Sn161–Ge11", "Sn161–H159"], "bonds_to_break": ["Ge11–H159"]}, "outcome": "One saddle was found on the path.", "values": [{"quantity": "barrier", "definition": "The energy of the saddle less that of the path's start.", "eV": {"r²SCAN+rVV10": 1.44, "CCSD(T) on a cluster": 1.55, "HSE06-D3(BJ)": 1.47, "rev-vdW-DF2": 1.41, "RPBE": 1.31, "ωB97M-V on a cluster": 1.57}, "agreement": "The slab's 3 methods with dispersion span 0.06 eV, or 4% of r²SCAN+rVV10's value.", "zero_point_term_to_add_eV": {"r²SCAN+rVV10": -0.04}}, {"quantity": "saddle's energy from the gas", "definition": "The energy of the saddle less that of the reactants apart. It's negative where the saddle lies below the gas's level.", "eV": {"r²SCAN+rVV10": 0.76, "CCSD(T) on a cluster": 0.85, "HSE06-D3(BJ)": 0.64, "rev-vdW-DF2": 0.77, "RPBE": 1.58, "ωB97M-V on a cluster": 0.86}, "agreement": "The slab's 3 methods with dispersion agree on the sign, and span 0.13 eV, or 17% of r²SCAN+rVV10's value. RPBE, without dispersion, has the same sign as r²SCAN+rVV10.", "zero_point_term_to_add_eV": {"r²SCAN+rVV10": -0.04}}, {"quantity": "reverse barrier", "definition": "The energy of the saddle less that of the path's end.", "eV": {"r²SCAN+rVV10": 1.46, "CCSD(T) on a cluster": 1.6, "HSE06-D3(BJ)": 1.53, "rev-vdW-DF2": 1.27, "RPBE": 1.43, "ωB97M-V on a cluster": 1.63}, "agreement": "The slab's 3 methods with dispersion span 0.26 eV, or 18% of r²SCAN+rVV10's value.", "zero_point_term_to_add_eV": {"r²SCAN+rVV10": -0.05}}, {"quantity": "largest rise", "definition": "Each method's own largest rise from one state to a later one, between the reactants and the products, among the states that it calculated. In r²SCAN+rVV10 it's from the path's start to the saddle.", "eV": {"r²SCAN+rVV10": 1.44, "CCSD(T) on a cluster": 1.55, "HSE06-D3(BJ)": 1.47, "rev-vdW-DF2": 1.41, "RPBE": 1.58, "ωB97M-V on a cluster": 1.57}, "agreement": "The slab's 3 methods with dispersion span 0.06 eV, or 4% of r²SCAN+rVV10's value.", "zero_point_term_to_add_eV": {"r²SCAN+rVV10": -0.04}}, {"quantity": "adsorption energy", "definition": "The energy of the path's start less that of the reactants apart. It's negative where the gas binds, before it reacts. Only places near the reacting sites were searched.", "eV": {"r²SCAN+rVV10": -0.68, "CCSD(T) on a cluster": -0.7, "HSE06-D3(BJ)": -0.83, "rev-vdW-DF2": -0.64, "RPBE": 0.27, "ωB97M-V on a cluster": -0.71}, "agreement": "The slab's 3 methods with dispersion agree on the sign, and span 0.19 eV, or 28% of r²SCAN+rVV10's value. RPBE, without dispersion, has the opposite sign to r²SCAN+rVV10.", "zero_point_term_to_add_eV": {"r²SCAN+rVV10": 0.0}}, {"quantity": "reaction energy", "definition": "The energy of the path's end less that of the reactants apart. It's negative where the step releases energy. The product is the minimum in which this path ends, and may not be the lowest.", "eV": {"r²SCAN+rVV10": -0.7, "CCSD(T) on a cluster": -0.75, "HSE06-D3(BJ)": -0.88, "rev-vdW-DF2": -0.49, "RPBE": 0.15, "ωB97M-V on a cluster": -0.76}, "agreement": "The slab's 3 methods with dispersion agree on the sign, and span 0.39 eV, or 56% of r²SCAN+rVV10's value. RPBE, without dispersion, has the opposite sign to r²SCAN+rVV10.", "zero_point_term_to_add_eV": {"r²SCAN+rVV10": 0.01}}], "rate_constants": {"about": "log₁₀ of rates in s⁻¹ over one saddle at one site, by harmonic transition-state theory. Each takes its method's energies, and r²SCAN+rVV10's quantum vibrations of the atoms that the zero-point terms cover, with those under 50 cm⁻¹ raised to that. The spread is that of the methods with dispersion. It isn't the whole error, since tunnelling, other paths, anharmonic motion and the other atoms' entropy are left out. None is given where a barrier is too low for the theory, or from a molecule that the method binds by under 3kT. They haven't been checked against measurements, and aren't rates of growth or etching.", "tables": [{"of": "From the gas over the saddle. It's for a free site and an ideal gas at 1 Torr, and holds while adsorbed molecules mostly desorb again. None is given where they would mostly fill the site.", "rates": [{"celsius": 400, "log10_per_second": {"r²SCAN+rVV10": -4.6, "CCSD(T) on a cluster": -5.2, "HSE06-D3(BJ)": -3.7, "rev-vdW-DF2": -4.7, "RPBE": -10.7, "ωB97M-V on a cluster": -5.3}, "spread_in_decades": 1.6}, {"celsius": 600, "log10_per_second": {"r²SCAN+rVV10": -3.1, "CCSD(T) on a cluster": -3.6, "HSE06-D3(BJ)": -2.4, "rev-vdW-DF2": -3.2, "RPBE": -7.8, "ωB97M-V on a cluster": -3.7}, "spread_in_decades": 1.3}, {"celsius": 800, "log10_per_second": {"r²SCAN+rVV10": -2.1, "CCSD(T) on a cluster": -2.6, "HSE06-D3(BJ)": -1.6, "rev-vdW-DF2": -2.2, "RPBE": -6.0, "ωB97M-V on a cluster": -2.6}, "spread_in_decades": 1.0}, {"celsius": 1000, "log10_per_second": {"r²SCAN+rVV10": -1.4, "CCSD(T) on a cluster": -1.8, "HSE06-D3(BJ)": -1.0, "rev-vdW-DF2": -1.5, "RPBE": -4.7, "ωB97M-V on a cluster": -1.9}, "spread_in_decades": 0.9}]}, {"of": "From the path's start over the saddle. The molecule can desorb instead, so this doesn't rank gases by how readily they react.", "rates": [{"celsius": 400, "log10_per_second": {"r²SCAN+rVV10": 2.2, "CCSD(T) on a cluster": 1.3, "HSE06-D3(BJ)": 1.9, "rev-vdW-DF2": 2.4, "RPBE": null, "ωB97M-V on a cluster": 1.1}, "spread_in_decades": 1.3}, {"celsius": 600, "log10_per_second": {"r²SCAN+rVV10": 4.6, "CCSD(T) on a cluster": 3.9, "HSE06-D3(BJ)": 4.4, "rev-vdW-DF2": 4.7, "RPBE": null, "ωB97M-V on a cluster": 3.8}, "spread_in_decades": 0.9}, {"celsius": 800, "log10_per_second": {"r²SCAN+rVV10": 6.1, "CCSD(T) on a cluster": 5.6, "HSE06-D3(BJ)": 6.0, "rev-vdW-DF2": 6.2, "RPBE": null, "ωB97M-V on a cluster": 5.5}, "spread_in_decades": 0.7}, {"celsius": 1000, "log10_per_second": {"r²SCAN+rVV10": 7.2, "CCSD(T) on a cluster": 6.7, "HSE06-D3(BJ)": 7.0, "rev-vdW-DF2": 7.3, "RPBE": null, "ωB97M-V on a cluster": 6.6}, "spread_in_decades": 0.7}]}, {"of": "Backwards from the path's end over the saddle.", "rates": [{"celsius": 400, "log10_per_second": {"r²SCAN+rVV10": 2.3, "CCSD(T) on a cluster": 1.2, "HSE06-D3(BJ)": 1.8, "rev-vdW-DF2": 3.7, "RPBE": 2.5, "ωB97M-V on a cluster": 1.0}, "spread_in_decades": 2.7}, {"celsius": 600, "log10_per_second": {"r²SCAN+rVV10": 4.7, "CCSD(T) on a cluster": 3.9, "HSE06-D3(BJ)": 4.4, "rev-vdW-DF2": 5.9, "RPBE": 4.9, "ωB97M-V on a cluster": 3.8}, "spread_in_decades": 2.1}, {"celsius": 800, "log10_per_second": {"r²SCAN+rVV10": 6.3, "CCSD(T) on a cluster": 5.6, "HSE06-D3(BJ)": 6.0, "rev-vdW-DF2": 7.2, "RPBE": 6.4, "ωB97M-V on a cluster": 5.5}, "spread_in_decades": 1.7}, {"celsius": 1000, "log10_per_second": {"r²SCAN+rVV10": 7.3, "CCSD(T) on a cluster": 6.8, "HSE06-D3(BJ)": 7.1, "rev-vdW-DF2": 8.1, "RPBE": 7.5, "ωB97M-V on a cluster": 6.7}, "spread_in_decades": 1.4}]}]}, "notes": ["HSE06-D3(BJ)'s exact exchange is on VASP's coarser grid (PRECFOCK = Fast). "], "states": {"about": "All of these are r²SCAN+rVV10's, unless a key names another method. An atom's number is its place in the cell, and a bonded neighbour is any atom within about 1.3 times the sum of the covalent radii, which at a saddle can be a mere contact. Energies count from the surface before the step, with any arriving gas far away. An imaginary wavenumber is from DFT's curvature along a direction that the optimiser's model gave, so its size is roughly a lower limit. Stiff vibrations are the harmonic ones above 1300 cm⁻¹, of the atoms around the reacting bonds alone. A slab's gap and edges are those of the whole thin slab at its k-points, surface states and underside included, so they aren't the material's own. Those points omit Γ, so they can overstate even the slab's gap, and serve only to compare states. Where a molecule has no bound empty level, its LUMO is a state of its box. The dipole is the whole cell's, and is positive where its positive end is on top. Bader's charges are left out where their basins were doubtful, and on a slab with covalent bonds between like atoms, where their signs can mislead. Hirshfeld's are on another scale, and are usually several times smaller. ", "in_order": [{"state": "the surface before the step", "is": "a minimum", "lengths_Å": {"Ge11–H159": 1.54}, "stiff_vibrations_per_cm": [2064, 2159], "bonded_neighbours_Å": {"Ge11": "H159 1.54, Si23 2.39, Si27 2.39, Si12 2.45", "H159": "Ge11 1.54"}, "hirshfeld_charges_e": {"Ge11": 0.05, "H159": -0.06}, "gap_eV": {"r²SCAN+rVV10": 1.98, "HSE06-D3(BJ)": 2.41}, "band_edges_from_the_vacuum_eV": {"r²SCAN+rVV10": {"highest_filled": -5.38, "lowest_empty": -3.39}, "HSE06-D3(BJ)": {"highest_filled": -5.62, "lowest_empty": -3.2}}, "dipole_e_Å": 0.21}, {"state": "the arriving gas", "is": "a molecule of SnCl₂", "bonded_neighbours_Å": {"Sn161": "Cl163 2.37, Cl162 2.37"}, "hirshfeld_charges_e": {"Sn161": 0.47}, "homo_lumo_gap_eV": {"r²SCAN+rVV10": 3.51, "HSE06-D3(BJ)": 4.14}}, {"state": "the path's start", "is": "a minimum", "energy_eV": -0.68, "lengths_Å": {"Sn161–Ge11": 3.58, "Sn161–H159": 2.06, "Ge11–H159": 1.6}, "stiff_vibrations_per_cm": [1763, 2156], "bonded_neighbours_Å": {"Ge11": "H159 1.60, Si27 2.39, Si23 2.39, Si12 2.43", "H159": "Ge11 1.60, Sn161 2.06", "Sn161": "H159 2.06, Cl163 2.41, Cl162 2.41"}, "hirshfeld_charges_e": {"Ge11": 0.07, "H159": -0.09, "Sn161": 0.4}, "gap_eV": {"r²SCAN+rVV10": 1.9, "HSE06-D3(BJ)": 2.35}, "dipole_e_Å": 0.3}, {"state": "the saddle", "is": "a saddle", "energy_eV": 0.76, "lengths_Å": {"Sn161–Ge11": 2.75, "Sn161–H159": 1.89, "Ge11–H159": 2.12}, "angles_deg": {"H159–Ge11–Sn161": 43, "Ge11–H159–Sn161": 87}, "imaginary_wavenumber_per_cm": 253, "stiff_vibrations_per_cm": [1347, 2170], "bonded_neighbours_Å": {"Ge11": "Si23 2.37, Si27 2.37, Si12 2.51, Sn161 2.75", "H159": "Sn161 1.89", "Sn161": "H159 1.89, Cl162 2.39, Cl163 2.39, Ge11 2.75"}, "hirshfeld_charges_e": {"Ge11": 0.07, "H159": -0.11, "Sn161": 0.29}, "gap_eV": {"r²SCAN+rVV10": 1.25, "HSE06-D3(BJ)": 1.69}, "dipole_e_Å": -0.32}, {"state": "the path's end", "is": "a minimum", "energy_eV": -0.7, "lengths_Å": {"Sn161–Ge11": 2.6, "Sn161–H159": 1.72, "Ge11–H159": 3.82}, "stiff_vibrations_per_cm": [1883, 2170], "bonded_neighbours_Å": {"Ge11": "Si27 2.39, Si23 2.39, Si12 2.45, Sn161 2.60", "H159": "Sn161 1.72", "Sn161": "H159 1.72, Cl162 2.34, Cl163 2.36, Ge11 2.60"}, "hirshfeld_charges_e": {"Ge11": -0.02, "H159": -0.07, "Sn161": 0.4}, "gap_eV": {"r²SCAN+rVV10": 1.98, "HSE06-D3(BJ)": 2.41}, "dipole_e_Å": -0.24}]}, "structures": {"about": "Positions in Å of the reacting groups and the atoms that hold them, with the vacuum along +z. The slab is periodic in its plane, so two bonded atoms may be printed a cell apart. The minima and saddles are r²SCAN+rVV10's.", "the path's start": "Ge11 8.50 7.69 14.91; Si12 10.93 7.69 14.94; Si23 7.79 5.71 13.78; Si27 7.79 9.67 13.78; H159 8.14 7.69 16.47; Sn161 6.89 7.69 18.11; Cl162 5.71 5.88 17.03; Cl163 5.71 9.51 17.06", "the saddle": "Ge11 8.37 7.69 14.81; Si12 10.87 7.69 14.99; Si23 7.77 5.68 13.69; Si27 7.77 9.70 13.69; H159 6.37 7.69 15.51; Sn161 7.10 7.70 17.25; Cl162 5.72 5.84 17.84; Cl163 5.74 9.57 17.82", "the path's end": "Ge11 8.41 7.69 14.95; Si12 10.86 7.69 14.99; Si23 7.79 5.72 13.73; Si27 7.79 9.66 13.75; H159 6.31 6.38 17.85; Sn161 7.28 7.67 17.29; Cl162 8.83 8.10 18.99; Cl163 5.83 9.54 17.34"}, "run_times": ["relaxations with the learned potential PET-MAD and D3(BJ) (160 atoms): 31 s on 8 vCPUs (AMD EPYC).", "search for the step's paths with the learned potential PET-MAD and D3(BJ) (163 atoms): 4,141 s on 16 vCPUs (AMD EPYC).", "single points of a molecule or a capped cluster in HSE06-D3(BJ), ωB97M-V, r²SCAN+rVV10, in a triple-zeta basis, in PySCF, 5 runs (3 to 17 atoms): 37 to 222 s each on 8 vCPUs (AMD EPYC, Intel Xeon).", "CCSD(T) of a molecule or a capped cluster in a triple-zeta basis, with MP2 in a quadruple-zeta one, in PySCF, 2 runs (3 to 14 atoms): 41 to 134 s each on 8 vCPUs (Intel Xeon).", "CCSD(T) of a molecule or a capped cluster in a triple-zeta basis, with MP2 in a quadruple-zeta one, in PySCF, 3 runs (17 atoms): 1,166 to 1,758 s each on 16 vCPUs (AMD EPYC)."]}